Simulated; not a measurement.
{"formula": "K3LaU2Te6", "space_group": "C2/m", "property": "orbital make-up of the electronic states", "method": {"name": "r²SCAN+rVV10, with Löwdin's projections of the states", "program": "our DFT code", "known_error": "In our tests on 61 crystals, our DFT code and VASP agreed within 0.05 eV on a centre and 1 point on a share nine times in ten, but another choice of orbitals often changes a share by 10 to 60% of itself, and typically moves a centre by 0.1 eV, or by 0.3 for an early metal's d and 0.7 for a metal's p."}, "notes": ["Our DFT code projects the states on free atoms' orbitals, made orthogonal by Löwdin's method, and our own script averages over energy, so counts and shares are approximate.", "A shell's centre is the mean energy of the middle 80% of its filled states, over all its element's atoms, and its marks are the means around their 10% and 90% points. Its count includes its share of the bonds, so a formally empty shell has one too.", "Energies are from the valence-band top, and states are counted down to −12 eV, or −17 for K 3p, La 5d, U 6d, Te 5s and Te 5p. A shell may have gaps between its marks, so its centre is a mean and needn't be a level. Weight in a distant band can pull a mark far out, and the centre too.", "In reality the 5f states of U are much changed by spin–orbit coupling and by correlation, which are left out, so their figures are only a rough guide.", "The shares of the highest filled and the lowest empty state are means over any states that are degenerate with them. Those within 0.3 eV can differ, since a flatter band nearby can outweigh that state.", "The rest of the states lies in shells that aren't named, such as most elements' outer s, or in no orbital, as between the atoms. Most metals' empty p shells aren't projected on, so their neighbours' counts and shares take in part of that weight.", "The d shells of La and U are wide enough to take in part of the neighbours' states, so their weight in the filled states can be too high.", "The f shell of La is empty in the free atom, so its count is mixed in from other states, and its weight in the filled states depends much on the projection.", "These states are calculated without spin–orbit coupling, which would split Te 5p.", "The remaining notes are on the crystal's structure and ground state.", "A partly filled 5f shell has several states in r²SCAN, and a calculation can end in one that is up to 0.1 eV per atom above the lowest, with another gap and another ranking of the magnetic orders.", "The ground state's moments on uranium are the spins alone, without the orbital moments that spin–orbit coupling brings. The real moments on uranium, and their order, may be quite different, or they may vanish.", "With moments on an open 5f shell, the gap in r²SCAN+rVV10 was typically one to two thirds of HSE06's in our tests, both without spin–orbit coupling, which may narrow them.", "With spin–orbit coupling a gap in r²SCAN+rVV10 is usually too narrow, so it needn't be nearer the real one than the gap without.", "r²SCAN+rVV10 can choose the wrong magnetic order, or give one to a crystal that really has none."], "caution": "The crystal's structure or ground state is in some doubt; see the notes after the results.", "values": {"filled_shells": {"K 3p": {"electrons_per_atom": 6.0, "centre_eV": -14.71, "lower_mark_eV": -14.8, "upper_mark_eV": -14.7}, "La 5d": {"electrons_per_atom": 1.8, "centre_eV": null, "lower_mark_eV": null, "upper_mark_eV": -1.8}, "La 4f": {"electrons_per_atom": 0.2, "centre_eV": -2.04, "lower_mark_eV": -4.1, "upper_mark_eV": -0.8}, "U 6d": {"electrons_per_atom": 2.0, "centre_eV": null, "lower_mark_eV": null, "upper_mark_eV": -2.2}, "U 5f": {"electrons_per_atom": 3.2, "centre_eV": -0.22, "lower_mark_eV": -1.6, "upper_mark_eV": 0.0}, "Te 5s": {"electrons_per_atom": 1.7, "centre_eV": -10.99, "lower_mark_eV": -11.3, "upper_mark_eV": -10.7}, "Te 5p": {"electrons_per_atom": 4.7, "centre_eV": -2.6, "lower_mark_eV": -3.6, "upper_mark_eV": -1.8}}, "shares_within_0.3_eV_of_the_valence_band_top_percent": {"U 5f": 91, "Te 5p": 4, "U 6d": 2, "La 5d": 2, "the rest": 1}, "shares_within_0.3_eV_of_the_conduction_band_bottom_percent": {"U 6d": 47, "La 5d": 26, "Te 5p": 8, "U 5f": 4, "La 4f": 2, "the rest": 13}, "shares_of_the_highest_filled_state_percent": {"U 5f": 88, "Te 5p": 8, "La 5d": 1, "U 6d": 1, "La 4f": 1, "the rest": 1}, "shares_of_the_lowest_empty_state_percent": {"U 6d": 50, "La 5d": 28, "Te 5p": 7, "the rest": 14}}, "structure": {"cell": {"a": 8.006, "b": 13.86, "c": 8.525, "beta": 108.24}, "sites": [["K", "2a", 0, 0, 0], ["K", "4g", 0, 0.3348, 0], ["La", "2d", 0, 0.5, 0.5], ["U", "4h", 0, 0.1667, 0.5], ["Te", "4i", 0.2351, 0, 0.7186], ["Te", "8j", 0.2419, 0.3312, 0.719]], "relaxed_in": "r²SCAN+rVV10", "starting_structure": "a calculated one from the Alexandria database"}, "ground_state": {"method": "r²SCAN+rVV10", "program": "our DFT code", "energy_above_hull_meV_per_atom": 0, "magnetic_order": "antiferromagnetic"}, "notes_on_the_results": {"notes": ["Part of La 5d lies far down, among the s bands, which pull its lower mark down to −9.2 eV, and can pull its centre too, which comes out at −3.26 eV, so neither is given as a value.", "Part of U 6d lies far down, among the s bands, which pull its lower mark down to −10.7 eV, and can pull its centre too, which comes out at −3.66 eV, so neither is given as a value.", "The highest energy at which K 3p holds most of the states is −14.63 eV, and the next band begins 2.95 eV above that.", "The remaining notes are on the crystal's structure and ground state.", "The ground state's band edges weren't searched for again with spin–orbit coupling, so its gap with that may be too wide."]}, "run_times": {"this_property": ["Our DFT code, r²SCAN+rVV10 single point with density of states, with its SCF unconverged (24 atoms, 48 k-points, 240-point k-mesh for the density of states, spin-polarised): 23 min on 16 vCPUs (Intel Xeon).", "Our DFT code, r²SCAN+rVV10 single point with density of states (24 atoms, 48 k-points, 240-point k-mesh for the density of states, spin-polarised): 42 min on 32 vCPUs (Intel Xeon).", "Together these used 29 vCPU-hours."]}}